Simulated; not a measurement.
{"formula": "LaScNi4", "space_group": "F-43m", "property": "relaxed structure and formation energy", "method": {"name": "r²SCAN", "program": "dft", "known_error": "On alloys and other crystals with few anions or none in our tests, it missed measured formation enthalpies by 0.05 eV per atom and volumes by 1.5% on average. Its competing phases and elements may have used any of our builds. Put on one zero, their energies agreed within 0.13 meV per atom in nine of ten, but about one magnetic run in fifty ended in another state."}, "notes": ["A learned potential took the relaxation's first steps, and DFT finished it. No distortion of lower symmetry was looked for, except any that an order of spins or orbitals brings, so the crystal may be unstable against one.", "The hull is built from a list of measured and predicted phases of these elements, in the same method. Most of those were relaxed by a learned potential and then loosely by DFT, which in a few left the potential's cell as it was.", "In our tests the cohesive energies of 22 transition metals missed by 0.4 eV per atom on average, and a compound carries its elements' errors in proportion.", "The states at the Fermi level are averaged over about 0.1 eV.", "The formation energy is relative to double hcp La, hcp Sc (ferromagnetic in r²SCAN, unlike the real metal; the moments lower that metal by about 40 meV per Sc atom) and ferromagnetic fcc Ni.", "Our list of phases has no other structure of this formula, so none was compared."], "values": {"formation_energy_eV_per_atom": -0.32, "energy_above_hull_meV_per_atom": 62, "cohesive_energy_eV_per_atom": 4.75, "band_gap_eV": 0.0, "states_at_fermi_level_per_eV_per_atom": 0.38, "unenhanced_sommerfeld_coefficient_mJ_per_K2_per_mol_of_atoms": 0.9, "density_g_per_cm3": 7.8, "volume_Å3_per_atom": 14.86, "magnetic_order": "none", "dimensions_of_bonding": 3, "is_polar": false, "nearest_neighbours_Å": {"Ni–Ni": 2.48, "La–Ni": 2.94, "Sc–Ni": 2.94}, "neighbours": {"La": "12 Ni at 2.94 Å and 4 Sc at 3.07 Å", "Sc": "12 Ni at 2.94 Å and 4 La at 3.07 Å", "Ni": "6 Ni (3 at 2.48 and 3 at 2.54 Å), 3 Sc at 2.94 Å and 3 La at 2.94 Å [icosahedron]"}, "lowest_mixture_of_other_formulas": [{"formula": "ScNi2", "space_group": "Fd-3m", "share_of_atoms": 0.5, "formation_energy_eV_per_atom": -0.488, "structure_is_from": "the Materials Project"}, {"formula": "La7Ni16", "space_group": "I-42m", "share_of_atoms": 0.426, "formation_energy_eV_per_atom": -0.278, "structure_is_from": "the Materials Project"}, {"formula": "LaNi", "space_group": "Cmcm", "share_of_atoms": 0.074, "formation_energy_eV_per_atom": -0.264, "structure_is_from": "the Materials Project"}], "energy_above_that_mixture_meV_per_atom": 62}, "structure": {"cell": {"a": 7.092}, "sites": [["La", "4a", 0, 0, 0], ["Sc", "4c", 0.25, 0.25, 0.25], ["Ni", "16e", 0.6235, 0.6235, 0.6235]], "relaxed_in": "r²SCAN", "before_relaxation": {"source": "a calculated one from the Alexandria database", "space_group": "F-43m", "cell": {"a": 7.156}, "sites": [["La", "4a", 0, 0, 0], ["Sc", "4c", 0.25, 0.25, 0.25], ["Ni", "16e", 0.6238, 0.6238, 0.6238]]}}, "notes_on_the_results": {"notes": ["No lower state came from starting with parallel spins. The first, coarse run had moments, which died in the relaxation."]}, "run_times": {"relaxation_and_ground_state": ["The learned potential PET-OMat, first guess at the structure, which DFT may not use (6 atoms): 9 s on 4 vCPUs (AMD EPYC).", "r²SCAN single point, 5 runs (6 atoms): from 5 s (7×7×7 k-mesh, light settings) to 9 s (7×7×7 k-mesh, spin-polarised, light settings) on 4 vCPUs (AMD EPYC), summing to 40 s.", "r²SCAN relaxation, 2 runs (6 atoms, 432 k-points, spin-polarised): 19 s (4 steps) and 22 s (5 steps) on 4 vCPUs (AMD EPYC).", "r²SCAN single point with band energies (6 atoms, 8×8×8 k-mesh, bands at 96 k-points): 16 s on 4 vCPUs (AMD EPYC).", "Together these used 7.1 vCPU-minutes."]}}